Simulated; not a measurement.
{"formula": "Mg2Co3O8", "space_group": "P-1", "property": "band gap and magnetic moments under pressure", "method": {"name": "r²SCAN+U (U = 2.3 eV on Co), from cells of slightly less and more volume with the shape and atoms relaxed, at 0 K", "program": "dft", "known_error": "In our tests of r²SCAN on nine mostly stiff crystals without moments, the gap's dE/d ln V was on average 1.0 eV from the measured one and its dE/dP 7 meV per GPa, though a soft crystal's error per GPa can be many times that, and those tests say nothing of a magnet's slopes."}, "notes": ["The remaining notes are on the crystal's structure and ground state.", "In our tests on oxides, the gap in r²SCAN with a U missed measured ones by 0.5 eV on average, and was about as often too wide as too narrow.", "r²SCAN+U can choose the wrong magnetic order, or give one to a crystal that really has none.", "With a U, an order of the d orbitals can distort a crystal far more than it really does."], "caution": "Some of these results are doubtful; see the notes after them.", "values": {"gap_slope_with_pressure_meV_per_GPa": -2.3, "gap_slope_with_log_volume_eV": 0.39, "least_direct_gap_slope_with_log_volume_eV": 0.93, "log_moment_slope_with_log_volume": 0.73, "hydrostatic_bulk_modulus_GPa": 168}, "structure": {"cell": {"a": 4.752, "b": 5.6, "c": 5.744, "alpha": 61.2, "beta": 72.34, "gamma": 89.64}, "sites": [["Mg", "2i", 0.1602, 0.7207, 0.5518], ["Co", "1a", 0, 0, 0], ["Co", "2i", 0.4954, 0.2587, 0.9977], ["O", "2i", 0.0975, 0.6644, 0.2201], ["O", "2i", 0.1007, 0.1161, 0.2225], ["O", "2i", 0.4147, 0.1, 0.79], ["O", "2i", 0.4356, 0.5967, 0.7877]], "relaxed_in": "r²SCAN+U (U = 2.3 eV on Co)", "starting_structure": "a calculated one from the Materials Project"}, "ground_state": {"method": "r²SCAN+U", "program": "dft", "energy_above_hull_meV_per_atom": 90, "band_gap_eV": 1.52, "magnetic_order": "antiferromagnetic"}, "notes_on_the_results": {"notes": ["With 2% less and more volume (steps of 0.02 in ln V), and the shape and atoms relaxed, in the same magnetic order, the pressure changes by +3.51 and −3.20 GPa, which is a bulk modulus of 168 GPa. Each 1% of volume changes a by 0.30%, b by 0.30% and c by 0.38%, and the angles too.", "The r²SCAN+U gap changes by −9 meV when squeezed and by +7 meV when stretched, so dE/d ln V is 0.39 eV and dE/dP is −2.3 meV per GPa.", "The least direct gap changes by −19 meV when squeezed and by +18 meV when stretched, so its dE/d ln V is 0.93 eV and its dE/dP is −5.6 meV per GPa.", "The integral of the spin density's size, which is 0.29 μB per atom, changes by −1.40% when squeezed and by +1.53% when stretched, so d ln m/d ln V is 0.73.", "A slope of under 1 eV in the volume is within the method's error, so even its sign is unsure.", "The remaining notes are on the crystal's structure and ground state.", "The crystal's relaxation began in space group C2/m with 13 atoms in the primitive cell, and didn't keep that symmetry.", "Another structure of this formula, one from the Materials Project in space group P6_3mc, lies 12 meV per atom below the crystal."]}, "run_times": {"this_property": ["r²SCAN+U relaxation in a fixed cell, 9 runs (26 atoms, 168 k-points, spin-polarised): from 69 s (2 steps) to 4.3 min (6 steps) on 16 vCPUs, summing to 19 min.", "r²SCAN+U single point with band energies, 3 runs (26 atoms, 168 k-points, spin-polarised): from 53 s to 86 s (both of those: bands at 96 k-points) on 16 vCPUs (Intel Xeon), summing to 3.3 min.", "Together these used 5.9 vCPU-hours."]}}